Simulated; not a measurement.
{"fragment": "CHNH", "formula": "CH2N", "face": "Rh(111)", "about": "Part of a network of reactions for the thermal atomic layer deposition of Rh on itself. The slab was cut from the crystal at rev-vdW-DF2's lattice (a = 3.811 Å), and is 6.6 Å thick, with its lowest 50% of atoms held. In rev-vdW-DF2's tests of this slab with Cl, CO and an adatom, a finer k-mesh than the energies' moved an energy of adsorption by up to 0.01 eV (0.6%), a wider cell (where the site was the same) by 0.04 eV (2.1%), and more held layers by 0.06 eV (3.0%), where the percentages are of those energies' mean size. The clean slab has no moment in rev-vdW-DF2, but r²SCAN+rVV10 has a magnetic state that is 3 meV an atom lower, which isn't used.", "method": "Plane-wave PAW DFT. rev-vdW-DF2 made the structures and vibrations, from starts that learned potentials proposed, and r²SCAN+rVV10, optB88-vdW and RPBE are single points on those structures. optB88-vdW is close kin to rev-vdW-DF2, so their agreement shows little, and RPBE has no dispersion, so it binds large fragments too weakly. A star marks what is adsorbed. Each fragment is alone in its cell on a clean face, where a film that grows is crowded and rough. Energies are electronic, with no zero-point energy unless they say so. The slab is Rh64, with its lowest 32 atoms held, in a cell of 1.01 nm² by 22.5 Å, with a dipole correction. Its k-mesh is 2×2 shifted for structures and 3×3 shifted for energies, which are extrapolated from a Gaussian smearing of 0.2 eV. Each energy had a search for lower electronic states. rev-vdW-DF2's also tested for a magnet, and the other methods have spin only where it found one. Free molecules and solids were relaxed in rev-vdW-DF2 too, in cells and meshes of their own, and each method has one cutoff for them and the slab. Atoms count as bonded within 1.22 times the sum of their covalent radii plus 0.1 Å, and hollows of different stacking aren't told apart. Wavenumbers are with the slab held still, so by the reduced mass the stretch of a bond to one of its atoms is too low, by up to about half where that atom is much the lighter.", "search": "The learned potential PET-MAD relaxed 40 starts, which were made by docking it at random sites. It then tried 16 changes to the lowest. Another learned potential relaxed 96 more starts. DFT relaxed 5 of the proposed structures.", "known_errors": ["Against 9 binding energies of H, O and small molecules on Ru, Rh and Ir, derived from measurements, the mean absolute error was 0.33 eV (29% of the mean size) in rev-vdW-DF2, 0.49 (43%) in r²SCAN+rVV10, 0.33 (29%) in optB88-vdW and 0.29 (25%) in RPBE. In rev-vdW-DF2, all of them were too strong. RPBE's error is mostly that of NH₃ and two alkanes, which it binds too weakly or not at all. In rev-vdW-DF2, 7 differences between them of over 0.2 eV (0.61 on average) were 25% off, and 100% had the right sign. So rev-vdW-DF2 missed our pass mark (0.2 eV and 25%, with differences under 50% off and 85% right in sign). Trends between faces are barely tested. No measured case had a halogen, a precursor or a large ligand, or was on Mo or a compound.", "A random 75 early fragments were searched again, about three times as hard and from another seed. In rev-vdW-DF2 that found a state over 0.1 eV lower (3% of a mean formation energy) in 6 of them, by at most 0.8 eV. The larger ones among them had had about 50 to 65 starts on PET-MAD, where later ones have 112."], "formation_energy_eV": {"reaction": "CH4(g) + NH3(g) → CHNH* + 2.5 H2(g)", "rev-vdW-DF2": 0.96, "r²SCAN+rVV10": 1.01, "optB88-vdW": 1.01, "RPBE": 1.86, "range": "0.90 eV, 74% of their mean size (0.05 eV without RPBE)", "signs": "agree"}, "in_rev-vdW-DF2": {"bonded": "C to 2 Rh; N to 2 Rh", "bonds_to_the_slab_Å": {"C1–Rh(s)": [1.98, 2.16], "N3–Rh(s)": [2.04, 2.17]}, "own_bonds_Å": {"C1–H2": 1.1, "C1–N3": 1.35, "N3–H4": 1.03}, "bader_charge_e": -0.3, "bader_charges_e": {"C1": 0.28, "H2": 0.08, "N3": -1.05, "H4": 0.4}, "work_function_eV": {"clean": 5.43, "with_it": 4.76}, "d_band_centre_of_the_bonded_atoms_when_clean_eV": -1.77, "largest_move_of_a_slab_atom_Å": 0.13, "wavenumbers_cm-1": "227 240 286 437 546 649 794 1040 1210 1220 2992 3359", "poses_and_their_eV_above_it_on_the_structures_mesh": [["C to 2 Rh; N to 2 Rh", 0.0], ["C to 2 Rh; N to 2 Rh", 0.04], ["C to 1 Rh; N to 1 Rh", 0.16], ["C to 3 Rh; N to 3 Rh", 0.56]], "structure_Å": "C1 0.00 0.00 1.65; H2 0.04 -0.64 2.55; N3 -0.70 1.16 1.69; H4 -1.24 1.43 2.52; Rh(s) -1.53 -0.09 0.13; Rh(s) 1.21 -0.10 0.09; Rh(s) -0.18 2.29 0.07"}, "run_times": ["a search for a fragment's poses with the learned potential PET-MAD (68 atoms): 174 s on 16 vCPUs (AMD EPYC).", "relaxations with a learned potential, and not DFT (68 atoms): 11 s on one shared H100.", "rev-vdW-DF2 relaxation of a slab, 6 runs (64 to 68 atoms): 27 to 155 s each on 16 vCPUs (AMD EPYC, Intel Xeon).", "rev-vdW-DF2 single point on a slab, with a search for lower electronic states, 3 runs (64 to 68 atoms): 21 to 390 s each on 16 vCPUs (AMD EPYC).", "r²SCAN+rVV10 single point on a slab, with a search for lower electronic states, 2 runs (64 to 68 atoms): 103 to 210 s each on 16 vCPUs (AMD EPYC).", "optB88-vdW single point on a slab, with a search for lower electronic states, 2 runs (64 to 68 atoms): 43 to 70 s each on 16 vCPUs (AMD EPYC).", "RPBE single point on a slab, with a search for lower electronic states, 2 runs (64 to 68 atoms): 26 to 55 s each on 16 vCPUs (AMD EPYC).", "rev-vdW-DF2 force constants of an adsorbate by finite differences in the DFT code (68 atoms): 509 s on 16 vCPUs (Intel Xeon)."]}